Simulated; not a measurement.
{"formula": "Ga(SO4)F", "space_group": "C2/c", "property": "surface energy and band edges", "of": {"face": "(1 0 -1)", "termination": "O, with GaSO2F at 1.17 Å beneath it as cut"}, "method": {"name": "r²SCAN on a slab, with HSE06 for the band edges that are marked so", "program": "dft", "known_error": "In our tests on ten faces, ionisation energies were on average 0.4 eV off in HSE06 and 0.8 in r²SCAN, and up to 1.1 and 1.7 too low (MgO), and seven faces' affinities 0.3 and 0.4 eV off on average, and up to 0.9 and 1.2; the surface energy is untested."}, "notes": ["The band edges are the crystal's own, and leave out the face's states in the gap.", "The cut breaks 7.9 Ga–O (1.94 Å) bonds per nm², for the two new faces together.", "The slab is bare and stoichiometric. A learned potential (PET-OMat) chose its cut and starting positions, from which r²SCAN relaxed it, with its middle held. A reconstruction may have been missed.", "The remaining notes are on the crystal's structure and ground state.", "The gap in r²SCAN is typically 20 to 30% too narrow, by our tests."], "caution": "Some of these results are doubtful; see the notes after them.", "values": {"surface_energy_J_per_m2": 0.67, "ionisation_energy_eV": 9.06, "electron_affinity_eV": 4.09, "ionisation_energy_hse06_eV": 9.96, "electron_affinity_hse06_eV": 3.71, "gap_at_face_eV": 4.29, "filled_surface_states_above_valence_top_eV": 0.49, "empty_surface_states_below_conduction_bottom_eV": 0.18, "tensile_surface_stress_averaged_over_directions_N_per_m": 0.9, "outer_atoms_move_out_from_slab_middle_A": {"O": 0.12}}, "structure": {"cell": {"a": 7.17, "b": 7.021, "c": 7.179, "beta": 119.77}, "sites": [["Ga", "4c", 0.25, 0.25, 0], ["S", "4e", 0, 0.1336, 0.25], ["O", "8f", 0.0986, 0.261, 0.1606], ["O", "8f", 0.1662, 0.0156, 0.4229], ["F", "4e", 0, 0.6639, 0.25]], "relaxed_in": "r²SCAN", "starting_structure": "a calculated one, made by putting other elements into a structure from the Materials Project or the Crystallography Open Database and relaxing it with the learned potential PET-OMat", "slab": {"atoms": 84, "thickness_A": 18.6, "surface_cell": {"a": 7.02, "b": 7.2, "gamma": 90.0}}}, "ground_state": {"method": "r²SCAN", "program": "dft", "energy_above_hull_meV_per_atom": 0, "magnetic_order": "none"}, "notes_on_the_results": {"notes": ["The surface stress isn't converged with thickness: a thinner slab gives 1.3 N/m."]}, "run_times": {"this_property": ["The learned potential PET-OMat, first guess at the structure, which DFT may not use (14 atoms): 14 s on 4 vCPUs (AMD EPYC).", "The learned potential PET-OMat, screening and relaxations of candidate slabs, 4 runs (at most 128 atoms): from 2.0 min (1 face) to 14 min (13 faces) on 16 vCPUs (AMD EPYC), summing to 21 min.", "r²SCAN relaxation in a fixed cell, 6 runs (cell with vacuum): from 22 s (56 atoms, 9 k-points, 6 steps) to 44 s (84 atoms, 9 k-points, 8 steps) on 16 vCPUs (AMD EPYC), summing to 3.2 min.", "r²SCAN single point, 10 runs: from 8 s (56 atoms, 4 k-points, cell with vacuum) to 4.6 min (98 atoms, 55 k-points, cell with vacuum) on 16 vCPUs (AMD EPYC), summing to 7.8 min.", "r²SCAN single point, 6 runs: from 9 s (14 atoms, 72 k-points) to 28 s (56 atoms, 4 k-points, cell with vacuum) on 4 vCPUs (AMD EPYC), summing to 89 s.", "r²SCAN single point with band energies, 3 runs (cell with vacuum): from 43 s (84 atoms, 9 k-points, bands at 16 k-points) to 58 s (84 atoms, 9 k-points, bands at 20 k-points) on 16 vCPUs (AMD EPYC), summing to 2.5 min.", "r²SCAN single point with band energies (14 atoms, 45 k-points, bands at 1 k-point): 5 s on 4 vCPUs (AMD EPYC).", "HSE06 single point with band energies (14 atoms, 45 k-points, bands at 2 k-points): 12 s on 16 vCPUs (AMD EPYC).", "HSE06 single point, 3 runs (cell with vacuum): from 45 s (56 atoms, 4 k-points) to 2.0 min (42 atoms, 6 k-points) on 16 vCPUs, summing to 3.6 min.", "Together these used 10 vCPU-hours.", "These runs were for 4 cuts of its faces together."]}}